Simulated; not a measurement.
{"property": "XPS core-level shifts at a defect", "host": "4H-SiC", "formula": "SiC", "space_group": "P6_3mc", "defect": "Ga on a site of Si next to N on a site of C", "symbol": "Ga_Si–N_C(0)", "charge": 0, "series": ["Core-level shifts of Ga in 4H-SiC", "Core-level shifts of N in 4H-SiC", "Core-level shifts of the host's atoms around a guest on a site of Si next to N on a site of C in 4H-SiC"], "method": "Every value is calculated by DFT, and not measured, in the plane-wave PAW program VASP 6.6.1. The cell has 160 sites, on a lattice from r²SCAN in our DFT code, with one mean-value k-point, a cutoff of 410 eV, a finer grid for the density than usual and the PAW files C, Ga_d_GW, N and Si_GW. The start is the lowest state of this charge in an earlier search of many sites, shapes and spins, in r²SCAN and HSE06. Its relaxation is in the meta-GGA r²SCAN, as a closed shell. That state's bonds, charges and core levels are used to choose at most three atoms, within 5.5 Å of the defect. On that structure, r²SCAN, the screened hybrid HSE06 and the GGA PBEsol give each one's binding energy as the difference of two total energies (ΔSCF), without and with a whole core hole. Its electron leaves the cell, the valence electrons relax, and the atoms and the other core electrons are held. The hole has no spin, and there is no spin–orbit coupling. Such an energy holds a constant of the PAW file, so only its shift is given, from a reference in the same supercell. Our own code aligns each cell with the perfect one by its far atoms' core levels, and takes out the potential of a charged defect's images, as Kumagai and Oba's point charges (Phys. Rev. B 89, 195205) in the crystal's calculated static permittivity. Bader charges are from critic2, with the smooth valence density summed in the whole density's basins, so they can differ from all-electron ones. The warm-ups start from neutral atoms' density, which in a charged cell draws a harmless warning from VASP's mixer (BRMIX).", "definitions": "A positive shift is to a higher binding energy. It's that between two peaks of one sample, with one Fermi level, in the limit of few defects. A defect that moves the Fermi level also moves all the peaks together, which isn't counted. A charged defect's own potential is counted, with no screening by free carriers or by a nearby defect of the other sign. The initial-state part is from the Kohn–Sham core level in the ground state, and the screening part is the rest, which is negative where the electrons screen the hole better than at the reference. The final state is the one that an SCF with a closed shell reached, and there are no satellites, widths or intensities. Few atoms lie beside a dilute defect, so a shift doesn't show that its peak could be seen. A small v is a vacancy.", "lab_check": "This method missed its lab check, whose mark was a mean miss of 25%. On 36 shifts of a host's atom with one or two known bonds changed, r²SCAN's mean miss was 0.63 eV, or 56% of the measured shifts' mean size (59% in HSE06 and 52% in PBEsol). Of the 34 that were measured at 0.3 eV or more, it gave 33 the right sign and 1 almost no shift, but it gave the smaller shift of Si–H in silicon the wrong sign. All are lines of O, C, Si, Ge or As, so no metal's line was checked, and none was measured at a lone defect in a bulk crystal. They are of the same bond at a surface, at an interface or in a film, where its strain, screening and charge differ. Our shift was too large in 13 of the 14 where our defect was charged (mostly O–H), and too small in 15 of the 22 where it was neutral. On 6 shifts between two forms of a guest, mostly in heavily doped or implanted samples, r²SCAN's mean miss was 2.55 eV (89%), with every sign right. Most of that miss is from two shifts in SiO₂ between forms of opposite charge, which it made about 2.5 times too large.", "known_error": "In our tests in r²SCAN, a cell about twice as large moved 35 shifts at 16 charged defects by a mean 0.02 eV (1.5% of their mean size) and at most 0.08, and 12 shifts at 6 neutral ones by a mean 0.04 eV (6%) and at most 0.15, at a deep defect in silicon. A cutoff of 600 eV with harder PAW files for the light elements moved 20 shifts by a mean 0.01 eV (0.7%). Like atoms' core levels in the perfect cells differ by up to 0.04 eV, and mostly by under 0.01, so a shift of under 0.1 eV means little. Searching 61 defects again, with three times the random moves, found a lower state at 7 of their 183 stable charges (4%).", "lines": [{"line": "Ga 2p", "atom": "Ga1", "which": "the defect's own Ga", "neighbours_in_r²SCAN": "3 C at 1.97 Å and 1 N at 2.09 Å", "Bader_charge_in_r²SCAN_e": 1.31, "against": "the line of Ga_Si(-1) in the same crystal", "shift_eV": {"r²SCAN": 0.96, "HSE06": 0.97, "PBEsol": 0.9}, "agreement_between_methods": "The three methods agree on the sign. They span 0.07 eV, or 7% of their mean size.", "parts_in_r²SCAN_eV": {"initial_state": 0.86, "screening": 0.1}, "alignment_and_images_included_in_r²SCAN_eV": 0.34, "reference_sites_in_r²SCAN": [{"neighbours": "4 C at 2.00 to 2.01 Å", "Bader_charge_e": 1.25}]}, {"line": "N 1s", "atom": "N2", "which": "the defect's own N", "neighbours_in_r²SCAN": "3 Si at 1.85 Å and 1 Ga at 2.09 Å", "Bader_charge_in_r²SCAN_e": -2.22, "against": "the line of N_C(+1) in the same crystal", "shift_eV": {"r²SCAN": -0.94, "HSE06": -0.95, "PBEsol": -0.88}, "agreement_between_methods": "The three methods agree on the sign. They span 0.07 eV, or 8% of their mean size.", "parts_in_r²SCAN_eV": {"initial_state": -0.97, "screening": 0.03}, "alignment_and_images_included_in_r²SCAN_eV": -0.35, "reference_sites_in_r²SCAN": [{"neighbours": "4 Si at 1.91 to 1.92 Å", "Bader_charge_e": -2.31}]}, {"line": "C 1s", "atom": "C6", "which": "the C whose bonds the defect changes most, or one of several such, which is on or near a site of its own, 2.0 Å from the nearest part of the defect", "neighbours_in_r²SCAN": "3 Si at 1.85 to 1.86 Å and 1 Ga at 1.97 Å", "Bader_charge_in_r²SCAN_e": -2.54, "against": "the line of C on the same kind of site in the perfect crystal", "shift_eV": {"r²SCAN": -0.43, "HSE06": -0.44, "PBEsol": -0.39}, "shift_from_the_mean_line_of_all_its_sites_eV": {"r²SCAN": -0.41, "HSE06": -0.42, "PBEsol": -0.37}, "agreement_between_methods": "The three methods agree on the sign. They span 0.05 eV, or 12% of their mean size.", "parts_in_r²SCAN_eV": {"initial_state": -0.38, "screening": -0.05}, "alignment_and_images_included_in_r²SCAN_eV": -0.01, "reference_sites_in_r²SCAN": [{"share": 0.5, "neighbours": "4 Si at 1.88 to 1.90 Å", "Bader_charge_e": -2.77, "shift_from_the_mean_eV": -0.03}, {"is_this_atom's": true, "share": 0.5, "neighbours": "4 Si at 1.89 Å", "Bader_charge_e": -2.77, "shift_from_the_mean_eV": 0.03}]}], "structure_in_r²SCAN": {"shape": "One Ga lies on a 4-fold site of Si, with 3 C at 1.97 Å and 1 N at 2.09 Å. One N lies on a 4-fold site of C, with 3 Si at 1.85 Å and 1 Ga at 2.09 Å. Those two atoms are 2.09 Å apart. The site of Si that holds Ga is of kind 2 of 2, which has 4 C at 1.89 to 1.90 Å in the perfect crystal. The site of C that holds N is of kind 1 of 2, which has 4 Si at 1.88 to 1.90 Å in the perfect crystal.", "largest_force_eV_per_Å": 0.02, "triplet_above_the_closed_shell_at_this_structure_and_k_point_eV": 3.02, "nearest_and_most_shifted_atoms": {"columns": "atom, x, y and z (Å from the defect's middle), Bader charge (e), and initial-state shift (eV; C 1s, Ga 2p, N 1s and Si 2p) from its own site in the perfect crystal, or for one of the defect's own atoms from its reference", "rows": ["Ga1 -0.001 0.000 -1.044 +1.31 +0.86", "N2 0.001 0.000 1.044 -2.22 -0.97", "Si3 -1.540 -0.889 1.543 +2.83 +0.56", "Si4 1.541 -0.889 1.544 +2.82 +0.57", "Si5 0.000 1.780 1.543 +2.83 +0.57", "C6 1.626 -0.936 -1.648 -2.54 -0.38", "C7 0.001 1.878 -1.648 -2.54 -0.38", "C8 -1.628 -0.939 -1.648 -2.54 -0.37", "C9 -1.535 -0.885 3.415 -2.78 +0.10", "C10 1.536 -0.885 3.416 -2.77 +0.10", "C11 0.000 1.774 3.415 -2.78 +0.10", "Si12 1.550 -0.893 -3.510 +2.78 -0.14", "Si13 -0.001 1.792 -3.511 +2.78 -0.14", "Si14 -1.553 -0.894 -3.512 +2.78 -0.13", "C15 -1.524 -2.645 0.897 -2.77 +0.14", "C16 1.530 2.643 0.897 -2.77 +0.14", "Si17 1.551 -2.666 -1.008 +2.78 -0.16", "Si18 -1.534 2.677 -1.008 +2.78 -0.16"]}, "references": {"Ga_Si(-1)": "One Ga lies on a 4-fold site of Si, with 4 C at 2.00 to 2.01 Å. The site of Si that holds Ga is of kind 2 of 2, which has 4 C at 1.89 to 1.90 Å in the perfect crystal.", "N_C(+1)": "One N lies on a 4-fold site of C, with 4 Si at 1.91 to 1.92 Å. The site of C that holds N is of kind 1 of 2, which has 4 Si at 1.88 to 1.90 Å in the perfect crystal."}, "primitive_cell_Å": ["3.0779 0.0000 0.0000", "-1.5390 2.6655 0.0000", "0.0000 0.0000 10.0772"], "supercell_matrix": [[0, 4, 0], [2, -1, -1], [-5, -2, 0]], "nearest_image_Å": 12.3}, "run_times": ["r²SCAN relaxation in VASP, with core levels and a triplet's single point, 3 runs (160 atoms): 356 to 434 s each on 16 vCPUs (AMD EPYC).", "r²SCAN relaxation of the perfect cell in VASP, with core levels (160 atoms): 178 s on 16 vCPUs (AMD EPYC).", "r²SCAN single point in VASP, and its Bader charges in critic2, 4 runs (160 atoms): 277 to 429 s each on 16 vCPUs (AMD EPYC, Intel Xeon).", "r²SCAN single points without a core hole and with each, in VASP, from a semilocal warm-up, 4 runs (160 atoms): 264 to 693 s each on 16 vCPUs (AMD EPYC, Intel Xeon).", "HSE06 single point without a core hole, in VASP, from a semilocal warm-up, 4 runs (160 atoms): 517 to 788 s each on 16 vCPUs (AMD EPYC, Intel Xeon).", "HSE06 single point with a core hole, in VASP, from a semilocal warm-up, 7 runs (160 atoms): 405 to 727 s each on 16 vCPUs (AMD EPYC, Intel Xeon).", "PBEsol single points without a core hole and with each, in VASP, from a semilocal warm-up, 4 runs (160 atoms): 139 to 425 s each on 16 vCPUs (AMD EPYC).", "PBEsol single point without a core hole, in VASP, from a semilocal warm-up (160 atoms): 79 s on 16 vCPUs (AMD EPYC)."]}